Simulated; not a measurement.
{"formula": "Ba(SeH)F", "space_group": "Amm2", "property": "Bader charges", "method": {"name": "r²SCAN, with Bader's analysis of the density", "program": "our DFT code", "known_error": "In our tests on over 100 crystals, our DFT code's and VASP's mean charges of an element differed by 0.01 e in the median, and by about 0.3 e at most, in perchlorates, where our DFT code's match a calculation with all the electrons."}, "notes": ["A Bader charge is not an oxidation state: in a salt it's usually smaller, and in an alloy it also counts how the atoms share the space.", "Our own script averages the atoms' charges, and gives any maximum of the density on a bond between two like atoms of a non-metal or metalloid to those atoms.", "The remaining notes are on the crystal's structure and ground state.", "The gap in r²SCAN is typically 20 to 30% too narrow, by our tests."], "values": {"mean_charges_e": {"Ba": 1.61, "H": -0.08, "Se": -0.67, "F": -0.86}, "mean_basin_volumes_Å3": {"Ba": 26.5, "H": 7.0, "Se": 37.3, "F": 15.2}}, "structure": {"cell": {"a": 5.07, "b": 4.473, "c": 7.579}, "sites": [["Ba", "2a", 0, 0, 0], ["H", "2b", 0.5, 0, 0.4441], ["Se", "2b", 0.5, 0, 0.6382], ["F", "2a", 0, 0, 0.3323]], "relaxed_in": "r²SCAN", "starting_structure": "a calculated one from the Alexandria database"}, "ground_state": {"method": "r²SCAN", "program": "our DFT code", "energy_above_hull_meV_per_atom": 28, "magnetic_order": "none"}, "run_times": {"this_property": ["Our DFT code, r²SCAN single point with Bader charges (4 atoms, 480 k-points): 16 s on 4 vCPUs (Intel Xeon)."]}}